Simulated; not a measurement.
{"formula": "YScSe3", "space_group": "R3", "property": "relaxed structure and formation energy", "method": {"name": "r²SCAN+rVV10", "program": "dft"}, "notes": ["A learned potential took the relaxation's first steps, and DFT finished it. No distortion of lower symmetry was looked for, except any that an order of spins or orbitals brings, so the crystal may be unstable against one.", "The hull is built from a list of measured and predicted phases of these elements, in the same method. Most of those were relaxed by a learned potential and then loosely by DFT, which in a few left the potential's cell as it was.", "In our tests the cohesive energies of 22 transition metals missed by 0.4 eV per atom on average, and a compound carries its elements' errors in proportion.", "A label such as Y1 counts that element's sites, in the structure's order.", "The formation energy is relative to hcp Y (ferromagnetic in r²SCAN+rVV10, unlike the real metal; the moments lower that metal by about 40 meV per Y atom), hcp Sc (ferromagnetic in r²SCAN+rVV10, unlike the real metal; the moments lower that metal by about 40 meV per Sc atom) and trigonal Se.", "Our list of phases has no other structure of this formula, so none was compared.", "The gap in r²SCAN+rVV10 is typically 20 to 30% too narrow, by our tests."], "structure": {"cell": {"a": 6.942, "c": 19.097}, "sites": [["Y", "3a", 0, 0, 0], ["Y", "3a", 0, 0, 0.3099], ["Sc", "3a", 0, 0, 0.4943], ["Sc", "3a", 0, 0, 0.6736], ["Se", "9b", 0.0085, 0.6883, 0.4106], ["Se", "9b", 0.017, 0.3716, 0.2466]], "relaxed_in": "r²SCAN+rVV10", "before_relaxation": {"source": "a calculated one from the Alexandria database", "space_group": "R3", "cell": {"a": 6.996, "c": 19.324}, "sites": [["Y", "3a", 0, 0, 0], ["Y", "3a", 0, 0, 0.3102], ["Sc", "3a", 0, 0, 0.4941], ["Sc", "3a", 0, 0, 0.6727], ["Se", "9b", 0.0091, 0.6896, 0.4099], ["Se", "9b", 0.0178, 0.3728, 0.2469]]}}, "values": {"formation_energy_eV_per_atom": -2.046, "energy_above_hull_meV_per_atom": 38, "cohesive_energy_eV_per_atom": 5.38, "band_gap_eV": 1.66, "gap_is_direct": false, "least_direct_gap_eV": 1.77, "density_g_per_cm3": 4.63, "volume_Å3_per_atom": 26.57, "magnetic_order": "none", "dimensions_of_bonding": 3, "is_polar": true, "nearest_neighbours_Å": {"Sc–Se": 2.68, "Y–Se": 2.8}, "neighbours": {"Y1": "6 Se (3 at 2.83 and 3 at 2.84 Å) [YSe₆ octahedron, angles 85 to 95°]", "Y2": "6 Se (3 at 2.80 and 3 at 2.92 Å) and 1 Sc at 3.52 Å [YSe₆ octahedron, angles 81 to 103°]", "Sc1": "6 Se (3 at 2.68 and 3 at 2.72 Å), 1 Sc at 3.42 Å and 1 Y at 3.52 Å [ScSe₆ octahedron, angles 87 to 95°]", "Sc2": "6 Se (3 at 2.69 and 3 at 2.78 Å) and 1 Sc at 3.42 Å [ScSe₆ octahedron, angles 83 to 97°]", "Se1": "2 Sc at 2.69 and 2.72 Å and 2 Y at 2.83 and 2.92 Å", "Se2": "2 Sc at 2.68 and 2.78 Å and 2 Y at 2.80 and 2.84 Å"}, "lowest_mixture_of_other_formulas": [{"formula": "Sc2Se3", "space_group": "Fddd", "share_of_atoms": 0.5, "formation_energy_eV_per_atom": -1.976, "structure_is_from": "the Materials Project"}, {"formula": "Y2Se3", "space_group": "Fddd", "share_of_atoms": 0.5, "formation_energy_eV_per_atom": -2.192, "structure_is_from": "the Materials Project"}], "energy_above_that_mixture_meV_per_atom": 38}, "notes_on_the_results": {"notes": ["Through its 6 Se, Y1 shares edges with 3 Y and 3 Sc, and corners with 6 Sc. Through its 6 Se, Y2 shares a face with 1 Sc, edges with 3 Y and 3 Sc, and corners with 3 Sc. Through its 6 Se, Sc1 shares faces with 1 Y and 1 Sc, and corners with 9 Y and 3 Sc (Sc–Se–Sc 134°). Through its 6 Se, Sc2 shares a face with 1 Sc, edges with 6 Y, and corners with 3 Sc (Sc–Se–Sc 134°).", "No moments survive from a start with parallel spins.", "The band gap is indirect, from Γ to a point near k = (0.33, 0.3, 0.32). The least direct gap lies at Γ. Here k is in the reciprocal axes of the conventional cell."], "on_the_method": {"known_error": "On compounds with a large volume per atom in our tests, it missed measured formation enthalpies by 0.06 eV per atom and volumes by 1.7% on average. Its competing phases and elements may have used any of our builds. Put on one zero, their energies agreed within 0.13 meV per atom in nine of ten, but about one magnetic run in fifty ended in another state."}}, "run_times": {"relaxation_and_ground_state": ["The learned potential PET-MAD, first guess at the structure, which DFT may not use (10 atoms): 16 s on 4 vCPUs (AMD EPYC).", "r²SCAN+rVV10 single point, 2 runs (10 atoms): 19 s (50 k-points, spin-polarised) and 24 s (162 k-points) on 4 vCPUs (Intel Xeon).", "r²SCAN+rVV10 relaxation (10 atoms, 50 k-points, 5 steps): 11 s on 16 vCPUs (Intel Xeon).", "r²SCAN+rVV10 single point with band energies, 3 runs (10 atoms, 50 k-points): from 16 s (bands at 15 k-points) to 34 s (bands at 41 k-points) on 4 vCPUs (Intel Xeon), summing to 75 s.", "Together these used 12 vCPU-minutes."]}}